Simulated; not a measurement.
{"material": "RuAl(110) on Re-ended ReB₂(0001) (rhenium diboride structure)", "family": "metal films on borides", "design": {"metal": "RuAl(110)", "substrate": "ReB2(0001):Re"}, "interface": "RuAl(110) on Re-ended ReB₂(0001) (rhenium diboride structure)", "metal_structure": "caesium chloride", "model": "A clean film on a clean face, at 0 K. It is strained to a common cell with at least six of its atoms to a layer, and never to a smaller one or a multiple of that, even where the two lattices match, so it usually meets the face at many different sites. The work of adhesion is the work to part them, or twice the metal's surface energy if that is less. The contact angle follows from it by the Young–Dupré equation.", "method": "r²SCAN+rVV10 with PAW at 450 eV, in the DFT code. The learned potential PET-MAD searched for the face's reconstruction and the film's placing, and DFT relaxed the lowest that it found, with the ceramic's lower half held and the film's outer layers rigid. There is no dipole correction. Each material's crystal and surface energy, and an insulator's band edges, were calculated once beforehand, and aren't among this design's timed runs.", "check_against_measurements": {"summary": "The work of adhesion was compared with published wetting, mostly read at second hand (Samsonov 1973, Passerone 2006 and 2007, and others). Nearly all is of liquid drops, whose works were divided by 0.78, the median ratio of the liquids' measured tensions to the calculated surface energies. On 18 pairs, changes were 1.21 J/m² off, against 1.36 for predicting none. All 18 were calculated to wet fully, though 13 were measured at over 90°, perhaps on oxidised faces. Each value is then twice the metal's surface energy, whatever the substrate. With one disputed pair, Cu on TiB₂, the method is no better than predicting no change. The height is unchecked. Those pairs are all on TiB₂, ZrB₂ and HfB₂, so the other borides are unchecked, as are films of Sb, Bi and compounds.", "properties": {"work of adhesion": {"bar": "missed, with an error in a change of 1.21 J/m² where at most 0.45 was allowed, and 55% of signs right where 80% were needed", "least_change_taken_as_resolved": "1.3 J/m²"}}}, "warnings": ["This face's ending names its highest atoms, or an ionic crystal's highest cation, which needn't make up its whole outer plane.", "The film is perfectly ordered, and none of its elements is let gather at a face. Its contact angle is only formal."], "work_of_adhesion_J_per_m2": 4.92, "work_to_part_J_per_m2": 4.92, "work_to_part_before_sides_relax_J_per_m2": 5.4, "work_to_part_by_PET_MAD_J_per_m2": 4.9, "given_back_as_sides_relax_J_per_m2": {"film": 0.31, "ceramic": 0.17}, "contact_angle_degrees": 35, "metal_surface_energy_J_per_m2": 2.7, "ceramic_surface_energy_mean_of_both_faces_J_per_m2": 4.27, "first_layer_above_highest_ceramic_atom_angstrom": 2.25, "first_layer_to_nearest_ceramic_atom": {"Al–Re": {"least_angstrom": 2.56, "mean_angstrom": 2.68, "film_atoms": 4, "film_atoms_near_the_least": 4, "near_means_within_angstrom": 0.35}, "Al–B": {"least_angstrom": 3.8, "mean_angstrom": 3.98, "film_atoms": 4, "film_atoms_near_the_least": 3, "near_means_within_angstrom": 0.35}, "Ru–Re": {"least_angstrom": 2.49, "mean_angstrom": 2.54, "film_atoms": 4, "film_atoms_near_the_least": 4, "near_means_within_angstrom": 0.35}, "Ru–B": {"least_angstrom": 3.65, "mean_angstrom": 3.72, "film_atoms": 4, "film_atoms_near_the_least": 4, "near_means_within_angstrom": 0.35}}, "in_the_top_angstrom_of_a_cell_of_the_bare_face": "1 Re", "area_angstrom2": 50.9, "film_principal_strains": [0.0643, -0.0464], "angle_as_laid_between_film_shortest_in_plane_bond_and_face_shortest_repeat_degrees": 13.9, "k_mesh": [5, 3, 1], "crystals": ["ReB₂ is indexed in P63/mmc, with a = 2.897 Å, c = 7.457 Å, as DFT relaxed it. It started from the Crystallography Open Database's entry 2310090, which PET-MAD relaxed first.", "RuAl is indexed in Pm-3m, with a = 2.977 Å, as DFT relaxed it. It started from the Crystallography Open Database's entry 1527371, which PET-MAD relaxed first."], "structure_relaxed_by_PET_MAD": {"cell_angstrom": [[4.346, -2.509, 0.0], [2.897, 10.036, 0.0], [0.0, 0.0, 32.463]], "elements": ["Re", "Re", "Re", "Re", "Re", "Re", "Re", "B", "B", "B", "B", "B", "B", "B", "B", "B", "B", "B", "B", "B", "B", "Re", "Re", "Re", "Re", "Re", "Re", "Re", "B", "B", "B", "B", "B", "B", "B", "B", "B", "B", "B", "B", "B", "B", "Re", "Re", "Re", "Re", "Re", "Re", "Re", "B", "B", "B", "B", "B", "B", "B", "B", "B", "B", "B", "B", "B", "B", "Re", "Re", "Re", "Re", "Re", "Re", "Re", "B", "B", "B", "B", "B", "B", "B", "B", "B", "B", "B", "B", "B", "B", "Al", "Al", "Al", "Al", "Ru", "Ru", "Ru", "Ru", "Al", "Al", "Al", "Al", "Ru", "Ru", "Ru", "Ru", "Al", "Al", "Al", "Al", "Ru", "Ru", "Ru", "Ru", "Al", "Al", "Al", "Al", "Ru", "Ru", "Ru", "Ru"], "positions_angstrom": [[2.96, 6.622, 18.311], [1.512, 4.226, 18.312], [4.351, 4.081, 18.324], [4.33, -0.768, 18.315], [2.844, 1.632, 18.322], [5.773, 6.655, 18.346], [1.408, -0.808, 18.335], [5.822, 3.338, 16.844], [4.352, 0.857, 16.862], [2.898, 3.308, 16.86], [2.884, -1.668, 16.91], [1.417, 0.843, 16.857], [4.368, 5.807, 16.875], [2.893, 8.348, 16.885], [2.909, 6.679, 16.145], [1.462, 4.172, 16.132], [4.359, 4.152, 16.138], [4.329, -0.826, 16.138], [2.884, 1.666, 16.141], [5.797, 6.683, 16.167], [1.438, -0.837, 16.158], [5.804, 3.338, 14.615], [4.345, 0.839, 14.622], [2.901, 3.336, 14.616], [2.892, -1.678, 14.637], [1.441, 0.834, 14.624], [4.355, 5.844, 14.632], [2.898, 8.359, 14.637], [2.901, 6.687, 13.112], [1.449, 4.178, 13.107], [4.348, 4.177, 13.109], [4.341, -0.839, 13.113], [2.894, 1.669, 13.109], [5.795, 6.688, 13.117], [1.447, -0.84, 13.116], [5.795, 3.343, 12.392], [4.343, 0.834, 12.395], [2.897, 3.343, 12.393], [2.894, -1.675, 12.402], [1.445, 0.834, 12.397], [4.346, 5.852, 12.399], [2.896, 8.362, 12.401], [2.897, 6.691, 10.878], [1.449, 4.182, 10.878], [4.346, 4.182, 10.878], [4.346, -0.836, 10.878], [2.897, 1.673, 10.878], [5.794, 6.691, 10.878], [1.449, -0.836, 10.878], [5.795, 3.345, 9.368], [4.346, 0.836, 9.368], [2.898, 3.345, 9.368], [2.898, -1.673, 9.368], [1.449, 0.836, 9.368], [4.346, 5.854, 9.368], [2.898, 8.363, 9.368], [2.898, 6.69, 8.676], [1.449, 4.182, 8.676], [4.346, 4.182, 8.676], [4.346, -0.837, 8.676], [2.898, 1.672, 8.676], [5.795, 6.69, 8.676], [1.449, -0.837, 8.676], [5.795, 3.345, 7.167], [4.347, 0.836, 7.167], [2.898, 3.345, 7.167], [5.795, 8.363, 7.167], [1.45, 0.836, 7.167], [4.347, 5.854, 7.167], [2.898, 8.363, 7.167], [5.795, 5.017, 5.5], [4.347, 2.508, 5.5], [2.898, 5.017, 5.5], [2.898, -0.001, 5.5], [1.45, 2.508, 5.5], [4.347, 7.526, 5.5], [2.898, 10.036, 5.5], [4.347, 4.181, 5.547], [2.898, 1.672, 5.547], [1.45, 4.181, 5.547], [4.347, 9.199, 5.547], [4.347, -0.837, 5.547], [2.898, 6.69, 5.547], [5.796, 6.69, 5.547], [5.938, 6.736, 20.936], [6.05, 3.638, 20.647], [5.706, 9.709, 20.662], [9.594, 10.49, 20.654], [8.062, 5.44, 20.534], [3.988, 5.139, 20.574], [7.875, 8.363, 20.582], [7.359, 11.612, 20.542], [7.935, 6.969, 22.824], [8.253, 3.94, 22.839], [7.589, 10.158, 22.766], [7.159, 13.275, 22.756], [6.054, 5.114, 22.756], [9.362, 12.065, 22.69], [5.782, 8.296, 22.774], [9.739, 8.878, 22.715], [5.923, 6.704, 24.858], [6.286, 3.568, 24.858], [5.561, 9.841, 24.858], [9.545, 10.468, 24.858], [8.096, 5.45, 24.858], [4.113, 4.822, 24.858], [7.734, 8.586, 24.858], [7.372, 11.722, 24.858], [7.915, 7.018, 26.963], [8.277, 3.882, 26.963], [7.553, 10.154, 26.963], [7.191, 13.291, 26.963], [6.104, 5.136, 26.964], [9.364, 12.036, 26.964], [5.742, 8.272, 26.964], [9.726, 8.9, 26.964]]}, "structure_relaxed_by_DFT": {"cell_angstrom": [[4.346, -2.509, 0.0], [2.897, 10.036, 0.0], [0.0, 0.0, 32.463]], "elements": ["Re", "Re", "Re", "Re", "Re", "Re", "Re", "B", "B", "B", "B", "B", "B", "B", "B", "B", "B", "B", "B", "B", "B", "Re", "Re", "Re", "Re", "Re", "Re", "Re", "B", "B", "B", "B", "B", "B", "B", "B", "B", "B", "B", "B", "B", "B", "Re", "Re", "Re", "Re", "Re", "Re", "Re", "B", "B", "B", "B", "B", "B", "B", "B", "B", "B", "B", "B", "B", "B", "Re", "Re", "Re", "Re", "Re", "Re", "Re", "B", "B", "B", "B", "B", "B", "B", "B", "B", "B", "B", "B", "B", "B", "Al", "Al", "Al", "Al", "Ru", "Ru", "Ru", "Ru", "Al", "Al", "Al", "Al", "Ru", "Ru", "Ru", "Ru", "Al", "Al", "Al", "Al", "Ru", "Ru", "Ru", "Ru", "Al", "Al", "Al", "Al", "Ru", "Ru", "Ru", "Ru"], "positions_angstrom": [[2.958, 6.617, 18.288], [1.541, 4.245, 18.286], [4.336, 4.068, 18.313], [4.319, -0.751, 18.306], [2.836, 1.652, 18.29], [5.802, 6.666, 18.338], [1.43, -0.78, 18.3], [5.823, 3.358, 16.819], [4.358, 0.875, 16.837], [2.902, 3.316, 16.825], [2.89, -1.661, 16.888], [1.404, 0.858, 16.821], [4.381, 5.819, 16.857], [2.897, 8.357, 16.858], [2.921, 6.688, 16.125], [1.464, 4.183, 16.11], [4.36, 4.162, 16.122], [4.326, -0.819, 16.123], [2.887, 1.672, 16.114], [5.804, 6.692, 16.153], [1.443, -0.837, 16.13], [5.804, 3.351, 14.595], [4.349, 0.845, 14.608], [2.9, 3.34, 14.593], [2.897, -1.676, 14.614], [1.436, 0.841, 14.606], [4.362, 5.848, 14.614], [2.896, 8.363, 14.615], [2.906, 6.69, 13.108], [1.452, 4.185, 13.102], [4.348, 4.179, 13.103], [4.341, -0.834, 13.108], [2.894, 1.674, 13.104], [5.797, 6.689, 13.112], [1.449, -0.838, 13.11], [5.798, 3.347, 12.371], [4.345, 0.837, 12.378], [2.898, 3.346, 12.37], [2.896, -1.674, 12.378], [1.446, 0.835, 12.378], [4.348, 5.854, 12.377], [2.899, 8.364, 12.38], [2.897, 6.691, 10.878], [1.449, 4.182, 10.878], [4.346, 4.182, 10.878], [4.346, -0.836, 10.878], [2.897, 1.673, 10.878], [5.794, 6.691, 10.878], [1.449, -0.836, 10.878], [5.795, 3.345, 9.368], [4.346, 0.836, 9.368], [2.898, 3.345, 9.368], [2.898, -1.673, 9.368], [1.449, 0.836, 9.368], [4.346, 5.854, 9.368], [2.898, 8.363, 9.368], [2.898, 6.69, 8.676], [1.449, 4.182, 8.676], [4.346, 4.182, 8.676], [4.346, -0.837, 8.676], [2.898, 1.672, 8.676], [5.795, 6.69, 8.676], [1.449, -0.837, 8.676], [5.795, 3.345, 7.167], [4.347, 0.836, 7.167], [2.898, 3.345, 7.167], [5.795, 8.363, 7.167], [1.45, 0.836, 7.167], [4.347, 5.854, 7.167], [2.898, 8.363, 7.167], [5.795, 5.017, 5.5], [4.347, 2.508, 5.5], [2.898, 5.017, 5.5], [2.898, -0.001, 5.5], [1.45, 2.508, 5.5], [4.347, 7.526, 5.5], [2.898, 10.036, 5.5], [4.347, 4.181, 5.547], [2.898, 1.672, 5.547], [1.45, 4.181, 5.547], [4.347, 9.199, 5.547], [4.347, -0.837, 5.547], [2.898, 6.69, 5.547], [5.796, 6.69, 5.547], [5.877, 6.768, 20.893], [5.988, 3.636, 20.607], [5.672, 9.672, 20.62], [9.601, 10.501, 20.639], [7.99, 5.483, 20.448], [3.937, 5.165, 20.508], [7.872, 8.4, 20.534], [7.327, 11.54, 20.428], [7.873, 6.969, 22.774], [8.21, 3.971, 22.782], [7.539, 10.193, 22.715], [7.126, 13.254, 22.71], [5.996, 5.124, 22.689], [9.342, 12.076, 22.626], [5.737, 8.318, 22.717], [9.68, 8.89, 22.652], [5.879, 6.718, 24.787], [6.241, 3.581, 24.787], [5.517, 9.854, 24.787], [9.501, 10.481, 24.787], [8.052, 5.463, 24.788], [4.068, 4.836, 24.788], [7.69, 8.599, 24.788], [7.328, 11.736, 24.788], [7.871, 7.031, 26.892], [8.233, 3.895, 26.892], [7.509, 10.168, 26.892], [7.147, 13.304, 26.892], [6.06, 5.149, 26.893], [9.32, 12.049, 26.893], [5.698, 8.286, 26.893], [9.682, 8.913, 26.893]]}, "run_times": ["search of a film's placings with PET-MAD (116 atoms): 58 s on 16 vCPUs (Intel Xeon).", "r²SCAN+rVV10 relaxation of a slab, 5 runs (32 to 116 atoms): 47 to 386 s each on 16 vCPUs (AMD EPYC, Intel Xeon)."]}